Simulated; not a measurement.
{"formula": "Sr2(CN2)Cl2", "space_group": "C2/m", "property": "point defect", "of": {"defect": "interstitial N"}, "method": {"name": "HSE06 supercell at one k-point, with the atoms held where r²SCAN left them after a search in PBEsol, and corrected for its size", "program": "VASP 6.6.1, with our DFT code for the band gap and the permittivities, and pydefect 0.10.1 for the correction"}, "notes": ["Charges from +1 to −3 were calculated, in a supercell of 56 atoms whose images lie 11.2 Å apart. There, at one mean-value k-point, away from Γ, VASP relaxed 26 defect structures with PBEsol, and then, with r²SCAN, the best at each charge that the defect held. A relaxation stops, often at its first step in the second functional, once it is predicted to gain under 4 meV more in the first or 8 meV in the second, and that gain is counted. One that runs out of steps may have up to 50 meV left. The size correction (after Kumagai and Oba) uses a static permittivity of 6.3 to 7.9 by axis.", "Each charge's spin was chosen at a k-point that splits degenerate levels, and in PBEsol unless another came close there, so a higher one may be the true one. Only its likeliest places were calculated, so a lower one may have been missed. Only the nearest neighbours are listed, so longer bonds may be left out.", "The remaining notes are on the crystal's structure and ground state.", "The gap in r²SCAN is typically 20 to 30% too narrow, by our tests."], "caution": "Some of these results are doubtful; see the notes after them.", "structure": {"cell": {"a": 9.655, "b": 4.267, "c": 7.275, "beta": 97.98}, "sites": [["Sr", "4i", 0.3179, 0, 0.2284], ["C", "2a", 0, 0, 0], ["N", "4i", 0.1151, 0, 0.946], ["Cl", "4i", 0.37, 0, 0.6488]], "relaxed_in": "r²SCAN", "starting_structure": "a measured one from the Crystallography Open Database"}, "values": {"host_band_gap_eV": 5.46, "stable_charges": [1, 0, -1, -2], "transition_levels": [{"charges": "+1/0", "above_valence_band_eV": 3.01, "below_conduction_band_eV": 2.45}, {"charges": "0/-1", "above_valence_band_eV": 3.09, "below_conduction_band_eV": 2.38}, {"charges": "-1/-2", "above_valence_band_eV": 4.13, "below_conduction_band_eV": 1.34}]}, "ground_state": {"method": "r²SCAN", "program": "our DFT code", "energy_above_hull_meV_per_atom": 0, "magnetic_order": "none"}, "notes_on_the_results": {"notes": ["VASP then ran HSE06 on five of the defect's structures and on the perfect cell, with the atoms held. Those are the states that were stable in r²SCAN or might become so, and the hybrid hasn't tested any other charge. The valence-band top is the perfect cell's highest level, moved by r²SCAN's step from its k-point to the true top, and the gap of 5.5 eV is HSE06's by our DFT code.", "As the Fermi level rises through the gap, the defect's charge goes from +1 to 0, then −1, then −2. (+1/0) lies 3.01 eV above the valence-band top and 2.45 eV below the conduction-band bottom. (0/−1) lies 3.09 eV above the valence-band top and 2.38 eV below the conduction-band bottom. (−1/−2) lies 4.13 eV above the valence-band top and 1.34 eV below the conduction-band bottom.", "Counting from the valence-band top, the study from r²SCAN's energies, in the same gap, has (+1/0) at 2.93 eV; (0/−1) at 3.15 eV; (−1/−2) at 3.97 eV.", "At a charge of −2, with one unpaired electron and 89% of the atoms' spin on two N, it has 1 C at 1.36 Å, and one Cl atom has moved 1.6 Å away from it. At a charge of −1, it has 1 C at 1.36 Å. At a charge of 0, with one unpaired electron and 88% of the atoms' spin on two N, it has 1 N at 1.18 Å, and one N atom has moved 2.6 Å towards it. At a charge of +1, it has 1 N at 1.11 Å, and one N atom has moved 2.8 Å towards it.", "At a charge of +1, HSE06 leaves a force of 1.2 eV/Å, net of any in the perfect cell, on an atom, so that state might gain up to some tenths of an eV by relaxing.", "The charge 0 is stable by only 0.04 eV, which is within this method's error, so it may not be stable at all. HSE06 often makes so wide a gap too narrow, by a few tenths of an eV or, in the widest, by over 2 eV, so levels may lie further from one edge or both than is given, and one just inside the true gap may be missed."], "on_the_method": {"known_error": "This sort of defect wasn't checked systematically, but donors' levels deeper than 0.1 eV were 0.3 eV from measured ones on average, and anion vacancies' 0.5 eV."}}, "run_times": {"this_property": ["Our DFT code, r²SCAN single point (7 atoms, 72 k-points): 5 s on 4 vCPUs (AMD EPYC).", "Our DFT code, HSE06 single point with band energies (7 atoms, 36 k-points, bands at 3 k-points): 30 s on 16 vCPUs (Intel Xeon).", "Our DFT code, r²SCAN single point with band energies (7 atoms, 162 k-points, bands at 4 k-points): 5 s on 4 vCPUs (AMD EPYC).", "Our DFT code, r²SCAN DFPT Γ-point phonons, permittivity and Born charges with their ground state (7 atoms, 72 k-points, further k-points of its own for the field's response): 8 s on 16 vCPUs (AMD EPYC).", "pydefect, finite-size charge corrections, 33 runs: 2 to 4 s each on 4 vCPUs, summing to 85 s.", "Its runs, timed or not, include those on the perfect crystal, and the semilocal search for the defect's structures."]}}